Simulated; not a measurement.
{"formula": "BaCaSnSb2", "space_group": "Cmc2_1", "property": "phonon spectrum", "method": {"name": "harmonic phonons by finite displacements in r²SCAN+rVV10", "program": "The DFT code for the forces and phonopy 4.13 for the dynamical matrices, with our own scripts for the force constants, their interpolation and the sums", "known_error": "In our tests of r²SCAN on insulators without moments, the highest optical frequency at Γ, without any longitudinal shift, was typically 1.3% from the measured one (91 crystals) and the entropy at 298 K 1.2% (62), with nine in ten within about 6 and 4%, but one soft polar mode was 30% too low. Those tests had phonopy's usual interpolation, and not this one, which hasn't been tested against measurement. It's least sure for the softest sound waves, which it can make too stiff or too soft, and so for the displacements, above all in layers, chains or molecules."}, "notes": ["The force constants are from frozen waves at 6 distinct wavevectors, on a superlattice that is at least 9 Å across.", "On a superlattice under 10 Å across the displacements may be off by 5% or more, since it has few of the long waves on which they rest.", "The sums over the modes are given whether or not the crystal survives to each temperature, and leave out anharmonicity and thermal expansion.", "An instability between the calculated wavevectors could be missed, as could a weak one to a uniform strain.", "The Debye temperature is that of a Debye spectrum with the same mean frequency, and can lie far from the usual one, which rests on the sound waves.", "Wavevectors q are in the reciprocal axes of the conventional cell. After ≡ comes the shortest equivalent one.", "The values leave out spin–orbit coupling.", "The remaining notes are on the crystal's structure and ground state.", "The ground state's two gaps alone don't show whether spin–orbit coupling has inverted the bands.", "With spin–orbit coupling a gap in r²SCAN+rVV10 is usually too narrow, unless the bands are inverted, so it needn't be nearer the real one than the gap without."], "caution": "Some of these results are doubtful; see the notes after them.", "structure": {"cell": {"a": 4.923, "b": 20.054, "c": 7.078}, "sites": [["Ba", "4a", 0, 0.2084, 0], ["Ca", "4a", 0, 0.4261, 0.107], ["Sn", "4a", 0, 0.0443, 0.2737], ["Sb", "4a", 0, 0.1671, 0.5112], ["Sb", "4a", 0, 0.4176, 0.5556]], "relaxed_in": "r²SCAN+rVV10", "starting_structure": "a calculated one from the Open Quantum Materials Database"}, "values": {"has_imaginary_modes": false, "highest_frequency_cm-1": 193, "optical_frequencies_at_gamma_cm-1": [38, 39, 53, 55, 55, 65, 68, 68, 72, 76, 88, 89, 94, 101, 104, 111, 117, 121, 124, 125, 132, 148, 152, 164, 168, 186, 187], "frequencies_at_zone_boundary_cm-1": {"q = (1/2, 1/2, 1/2)": [16, 16, 45, 45, 54, 54, 60, 60, 69, 69, 77, 77, 82, 82, 98, 98, 106, 106, 108, 108, 123, 123, 127, 127, 149, 149, 173, 173, 183, 183], "q = (1, 0, 0) ≡ (0, 1, 0)": [23, 27, 27, 41, 46, 46, 48, 54, 62, 64, 70, 74, 82, 83, 88, 90, 96, 107, 110, 118, 125, 125, 130, 133, 149, 154, 163, 168, 186, 193], "q = (1/2, 1/2, 0)": [29, 38, 48, 49, 58, 61, 70, 70, 70, 71, 72, 75, 77, 84, 87, 89, 97, 98, 105, 110, 117, 119, 121, 133, 151, 156, 170, 171, 180, 186], "q = (0, 0, 1/2)": [31, 31, 37, 37, 54, 54, 59, 59, 59, 59, 75, 75, 78, 78, 83, 83, 106, 106, 113, 113, 119, 119, 132, 132, 163, 163, 165, 165, 190, 190], "q = (1, 0, 1/2) ≡ (0, 1, 1/2)": [34, 34, 43, 43, 52, 52, 59, 59, 61, 61, 72, 72, 81, 81, 86, 86, 101, 101, 110, 110, 118, 118, 132, 132, 163, 163, 166, 166, 192, 192]}, "dispersion_cm-1": {"(ζ, 0, 0)": {"ζ = 0": [0, 0, 0, 38, 39, 53, 55, 55, 65, 68, 68, 72, 76, 88, 89, 94, 101, 104, 111, 117, 121, 124, 125, 132, 148, 152, 164, 168, 186, 187], "ζ = 1/2*": [27, 42, 48, 51, 54, 61, 69, 69, 71, 72, 72, 76, 77, 84, 86, 93, 94, 98, 104, 110, 117, 119, 122, 133, 151, 156, 170, 171, 180, 186], "ζ = 1": [23, 27, 27, 41, 46, 46, 48, 54, 62, 64, 70, 74, 82, 83, 88, 90, 96, 107, 110, 118, 125, 125, 130, 133, 149, 154, 163, 168, 186, 193]}, "(0, ζ, 0)": {"ζ = 0": [0, 0, 0, 38, 39, 53, 55, 55, 65, 68, 68, 72, 76, 88, 89, 94, 101, 104, 111, 117, 121, 124, 125, 132, 148, 152, 164, 168, 186, 187], "ζ = 1/2*": [13, 16, 26, 34, 46, 49, 49, 56, 64, 68, 68, 73, 79, 86, 89, 91, 97, 109, 109, 117, 124, 125, 125, 133, 149, 152, 163, 168, 186, 190], "ζ = 1": [23, 27, 27, 41, 46, 46, 48, 54, 62, 64, 70, 74, 82, 83, 88, 90, 96, 107, 110, 118, 125, 125, 130, 133, 149, 154, 163, 168, 186, 193]}, "(0, 0, ζ)": {"ζ = 0": [0, 0, 0, 38, 39, 53, 55, 55, 65, 68, 68, 72, 76, 88, 89, 94, 101, 104, 111, 117, 121, 124, 125, 132, 148, 152, 164, 168, 186, 187], "ζ = 1/4*": [18, 20, 33, 38, 43, 48, 56, 57, 63, 67, 72, 74, 79, 86, 86, 87, 104, 105, 112, 114, 118, 123, 128, 133, 156, 157, 164, 167, 188, 188], "ζ = 1/2": [31, 31, 37, 37, 54, 54, 59, 59, 59, 59, 75, 75, 78, 78, 83, 83, 106, 106, 113, 113, 119, 119, 132, 132, 163, 163, 165, 165, 190, 190]}}, "density_of_states": {"bin_width_cm-1": 10, "percent_of_modes": [0, 1, 4, 4, 6, 10, 8, 9, 8, 6, 7, 7, 8, 2, 1, 6, 5, 2, 6, 1]}, "mean_frequency_cm-1": 98, "mean_frequency_by_element_cm-1": {"Ba": 78, "Ca": 144, "Sn": 87, "Sb": 90}, "debye_temperature_of_the_mean_frequency_K": 187, "widest_gap_cm-1": 13, "branch_groups": [{"branches": 24, "range_cm-1": [0, 135], "kinetic_energy_percent": {"Sb": 44, "Ba": 25, "Sn": 23}}, {"branches": 4, "range_cm-1": [148, 173], "kinetic_energy_percent": {"Ca": 67, "Sb": 25}}, {"branches": 2, "range_cm-1": [180, 193], "kinetic_energy_percent": {"Ca": 79, "Sb": 17}}], "zero_point_energy_meV_per_atom": 18.2, "vibrational_free_energy_meV_per_atom": {"50 K": 16, "100 K": 8, "200 K": -24, "298 K": -67, "600 K": -245, "1000 K": -540}, "vibrational_entropy_J_per_K_mol_atoms": {"50 K": 9.7, "100 K": 21.9, "200 K": 37.6, "298 K": 47.2, "600 K": 64.4, "1000 K": 77.1}, "isochoric_heat_capacity_J_per_K_mol_atoms": {"50 K": 14.0, "100 K": 20.8, "200 K": 23.8, "298 K": 24.4, "600 K": 24.8, "1000 K": 24.9}, "isochoric_specific_heat_at_298_K_J_per_g_K": 0.226, "mean_on_site_force_constant_N_per_m": {"Ba": 54, "Ca": 54, "Sn": 63, "Sb": 70}, "rms_displacement_along_one_axis_at_298_K_Å": {"Ba": 0.123, "Ca": 0.166, "Sn": 0.14, "Sb": 0.137}, "rms_displacement_along_one_axis_at_0_K_Å": {"Ba": 0.043, "Ca": 0.062, "Sn": 0.046, "Sb": 0.045}, "rms_displacement_by_axis_at_298_K_Å": {"Ba": {"a": 0.121, "b": 0.119, "c": 0.129}, "Ca": {"a": 0.162, "b": 0.125, "c": 0.201}, "Sn": {"a": 0.149, "b": 0.132, "c": 0.138}, "Sb": {"a": 0.127, "b": 0.133, "c": 0.151}}}, "ground_state": {"method": "r²SCAN+rVV10", "program": "dft", "energy_above_hull_meV_per_atom": 62, "magnetic_order": "none"}, "notes_on_the_results": {"notes": ["For the interpolation, each force constant is shared among its pair's periodic images, with weights that fall as the seventh power of their distance, and the shares are then adjusted to meet Born and Huang's conditions of rotational invariance and zero stress. That leaves the modes at the superlattice's own wavevectors as they were calculated.", "No Born charges could be had, so the LO–TO splitting is left out near Γ, and the top of each band of modes may be too low. So may the highest frequency, and any gap between the bands may be too wide or not be real.", "The zone's boundary is listed only where a wave doubles the cell. The softest mode there has 52% of its kinetic energy on Sb, 24% on Sn and 23% on Ca. Ca moves furthest.", "The dispersion's lines are in the reciprocal axes of the conventional cell, and run from Γ up to the wave that doubles the primitive cell. A point with * is interpolated, which is least sure for the lowest branches, and can make a real mode imaginary, or an imaginary one real. On a superlattice under 10 Å across, a low mode with * can be off by half or more, as one was in our test of HfVGe. Without the LO–TO splitting, its longitudinal modes may be too low at ζ = 0, and any interpolated point is less sure.", "The remaining notes are on the crystal's structure and ground state.", "In r²SCAN+rVV10, a gap as narrow as this crystal's is often half the real one, or less."]}, "run_times": {"this_property": ["r²SCAN+rVV10 single point (10 atoms, 160 k-points): 48 s on 4 vCPUs (AMD EPYC).", "r²SCAN+rVV10 single point, 80 runs: from 14 s (10 atoms, 160 k-points) to 68 s (20 atoms, 80 k-points) on 16 vCPUs, summing to 49 min.", "phonopy, phonon spectrum and thermal properties from given force constants (10 atoms): 2 s on 4 vCPUs (AMD EPYC).", "phonopy, phonon spectrum and thermal properties from given force constants (10 atoms): 1 s on 1 vCPU (Intel Xeon).", "phonopy, phonon density of states from given force constants (10 atoms): 1 s on 1 vCPU (Intel Xeon).", "phonopy, phonon dispersion from given force constants (10 atoms): 1 s on 1 vCPU (Intel Xeon).", "Together these used 13 vCPU-hours."]}}